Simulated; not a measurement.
{"formula": "KRuF6", "space_group": "R-3m", "property": "band gap", "method": {"name": "HSE06, without phonons or spin–orbit coupling", "program": "dft", "known_error": "In our one test on a magnet of a 4d or 5d metal HSE06's gap was about 2 eV wider than the measured one, and in 44 magnetic insulators of 3d metals it missed by 0.7 eV on average."}, "notes": ["Whether the gap is direct is judged in the zone of the magnetic cell, which is twice as large as the crystal's primitive cell and folds its bands.", "Excitations within a partly filled d shell can absorb light far below this gap.", "The remaining notes are on the crystal's structure and ground state.", "r²SCAN can choose the wrong magnetic order, or give one to a crystal that really has none."], "caution": "The crystal's structure or ground state is in some doubt; see the notes after the results.", "structure": {"cell": {"a": 7.52, "c": 7.303}, "sites": [["K", "3a", 0, 0, 0], ["Ru", "3b", 0, 0, 0.5], ["F", "18h", 0.1155, 0.8845, 0.6515]], "relaxed_in": "r²SCAN", "starting_structure": "a calculated one from the Materials Project"}, "values": {"band_gap_eV": 3.91, "gap_type": "direct", "least_direct_gap_eV": 3.91}, "ground_state": {"method": "r²SCAN", "program": "dft", "energy_above_hull_meV_per_atom": 0, "band_gap_eV": 2.27, "magnetic_order": "antiferromagnetic"}, "notes_on_the_results": {"notes": ["The remaining notes are on the crystal's structure and ground state.", "The ground state leaves out spin–orbit coupling, which is strong on Ru, and can change or remove the moments, and with them the order and any gap."]}, "run_times": {"this_property": ["HSE06 single point with band energies (16 atoms, 50 k-points, bands at 4 k-points, spin-polarised): 35 s on 16 vCPUs (AMD EPYC)."]}}